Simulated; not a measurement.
{"material": "amorphous SiO₂/largely crystalline HfO₂ with an oxide layer of 75% Al and 25% La", "family": "dipole layers between amorphous silica and largely crystalline hafnia", "design": {"dopant": "Al", "codopant": "La", "share": 25}, "added_cations_1e14_per_cm2": {"Al": 5.44, "La": 1.81}, "method": "Learned potentials made this structure. NEP89 quenched the two films, and PET-MAD relaxed them, and then, with every mass set to 25 u, melted the middle of the stack at 5000 K, held it at 3200 K for 4.5 ps, cooled it to 1400 K in 9 ps and then to 100 K, and relaxed it. r²SCAN at 500 eV (PAW, Γ point, dipole correction) then relaxed it for up to 12 steps, towards 0.12 eV/Å. Atoms tagged 0 stayed where the potentials put them, and those tagged 2 moved as one body. The undoped stacks' and crystalline oxides' values were calculated beforehand in the DFT code, with the same PAW files. A threshold shift is the vacuum step of a blank, which is the same stack with a layer of HfO₂, less this stack's.", "check_against_measurements": "This method missed its check: for six elements, differences between mean shifts were 0.32 V off, where 0.25 was allowed and predicting no change gives 0.44. That supports a large change's direction, and not its size. The other quantities are unchecked. Measured with Al alone, in other stacks: +40 mV for each 10¹⁴/cm² (Suarez-Segovia et al., IEEE Electron Device Letters), and +0.12 V for 0.56 nm of its oxide (Zheng et al., IEEE Transactions on Electron Devices, 2022).", "limits": "There is no silicon channel, gate metal or fixed charge, and the layer was put at the interface by hand. The potentials have no explicit long-range electrostatics. PET-MAD's energies favour large dipoles more than r²SCAN's do, so it probably exaggerates differences between layers. The slab's free faces can set its gap. The melt's height is fixed by an assumed volume for each oxide, which the added thickness mostly repeats.", "note": "This is one small glass. Its step scatters from glass to glass by 0.6 to 1.2 V, depending on the layer, so only the mean of many is a prediction. A state's shares are as the DFT code divides it among the atoms, and another division would give other shares.", "zero_of_the_shifts": "The blank only adds HfO₂ to HfO₂, which should shift nothing, yet its vacuum step lies 0.26 ± 0.05 V from that of the stack with no layer, for an unknown cause. So the zero of these shifts is unsure by about that much, and those from the blank were mostly more negative than the measured ones. This layer's mean shift is negative from the blank and positive from the stack with no layer, so the calculation doesn't show which way it moves a threshold.", "threshold_shift_of_all_cells_V": {"mean": -0.22, "standard_error": 0.081, "cells": 126, "mean_from_the_stack_with_no_layer": 0.052}, "r2SCAN": {"vacuum_step_hafnia_less_silica_eV": -1.737, "slab_gap_eV": 3.866, "highest_filled_state_shares": {"O": 0.95, "Si": 0.01, "Hf": 0.0, "Al": 0.04, "La": 0.0}, "lowest_empty_state_shares": {"O": 0.4, "Si": 0.0, "Hf": 0.6, "Al": 0.0, "La": 0.0}, "threshold_shift_V": 0.355, "largest_force_left_eV_per_angstrom": 0.099, "dopants": {"Al": {"effective_coordination_number": 4.04, "oxygen_bond_angstrom": 1.763, "share_of_its_oxygens_on_Si": 0.4, "share_of_its_oxygens_on_Hf": 0.5}, "La": {"effective_coordination_number": 6.02, "oxygen_bond_angstrom": 2.451, "share_of_its_oxygens_on_Si": 0.08, "share_of_its_oxygens_on_Hf": 0.85}}, "Si_O_Si_bridges": 41, "oxygens_on_one_Si": 13, "O_O_bonds": 0}, "structure_from_the_learned_potentials": {"cell_angstrom": [10.5, 10.5, 29.0], "elements": "O O O O O O O O Si O Si O O O Si O Si O O Si O Si O O Si Si Si O O O Si O O O Si O Si O O O Si O O O O O O O O Si Si Si Si O Si O O O O Si O O Si O Si O Si O O O Si Si Hf O O Hf Hf O O O O Hf O O O O O Hf O Hf O O O O Hf O O Hf O Hf O Hf O O O O O O Hf O O O O Hf Hf Hf O Hf O O Hf O O O Hf O Hf O O O Hf Hf O O Hf O Hf O O O Hf O Hf O Al O Al Al O O Al O O O O O O Al O Al O O La La", "tags": "00101010110110110010100000011110010101010110100010100010111100111010101121212222121221211112112121121212221122221211212211212212212211211112121111111111111111111111", "positions_angstrom": [[5.346, 7.885, 5.689], [6.791, 5.822, 6.09], [10.255, 0.612, 12.797], [0.037, 2.566, 6.905], [4.856, 7.051, 12.28], [3.437, 4.273, 8.324], [8.24, 3.839, 12.635], [1.665, 0.792, 5.937], [4.498, 8.514, 11.789], [6.916, 1.283, 10.662], [1.586, 2.216, 6.699], [7.337, 4.669, 10.187], [1.389, 8.088, 12.087], [2.336, 8.826, 7.435], [8.132, 0.68, 9.711], [1.573, 3.445, 9.836], [7.77, 0.373, 6.538], [4.191, 5.452, 6.065], [4.493, 1.122, 12.173], [1.474, 7.513, 7.912], [6.801, 1.216, 13.327], [8.383, 5.905, 6.359], [7.542, 0.557, 8.133], [5.347, 9.317, 7.885], [9.937, 8.491, 6.149], [5.214, 8.133, 9.0], [2.143, 9.734, 6.074], [9.184, 6.386, 14.11], [5.956, 9.599, 11.708], [1.377, 7.264, 9.53], [0.206, 1.359, 11.467], [5.153, 6.782, 8.085], [8.458, 3.424, 8.224], [1.83, 1.178, 11.256], [2.932, 2.97, 9.139], [4.127, 8.498, 10.163], [5.375, 6.476, 6.488], [8.313, 9.657, 10.206], [8.534, 5.994, 7.984], [3.594, 9.252, 12.859], [9.028, 3.075, 6.726], [7.38, 7.821, 15.58], [9.925, 4.804, 9.866], [8.937, 9.77, 6.238], [8.068, 8.466, 12.475], [9.098, 7.178, 5.612], [3.725, 9.862, 5.633], [1.899, 6.135, 7.132], [9.639, 1.268, 10.173], [8.52, 4.809, 9.094], [7.32, 8.763, 11.072], [2.922, 4.879, 6.893], [5.168, 9.394, 6.257], [10.449, 7.977, 7.603], [8.082, 9.019, 16.348], [0.84, 8.941, 5.37], [6.564, 7.874, 9.941], [0.08, 3.051, 11.836], [9.589, 8.534, 16.772], [0.607, 4.241, 10.776], [6.382, 10.398, 5.824], [2.355, 1.893, 8.085], [0.846, 7.023, 11.072], [3.94, 2.406, 10.2], [6.052, 0.827, 11.988], [8.192, 1.866, 6.03], [3.243, 1.984, 11.632], [2.261, 3.598, 6.101], [9.735, 6.931, 11.39], [8.988, 4.465, 5.874], [8.701, 6.967, 12.654], [7.1, 4.64, 11.822], [3.928, 2.432, 23.205], [7.128, 9.201, 17.789], [2.639, 4.185, 23.575], [4.5, 5.476, 13.571], [1.262, 4.184, 22.105], [0.14, 9.434, 21.809], [7.92, 5.927, 21.614], [7.915, 9.429, 21.614], [1.474, 2.594, 17.938], [3.925, 9.432, 23.206], [9.185, 7.504, 19.558], [5.393, 5.933, 21.807], [5.079, 7.682, 23.626], [6.891, 6.216, 17.709], [2.666, 9.432, 21.622], [0.06, 4.179, 18.144], [2.945, 3.28, 12.528], [5.668, 0.514, 18.087], [8.075, 10.49, 15.718], [7.884, 7.681, 23.567], [3.864, 4.036, 19.028], [3.918, 0.984, 18.966], [1.262, 7.685, 22.107], [6.566, 7.636, 19.939], [2.634, 0.682, 23.577], [2.797, 9.514, 19.379], [2.047, 7.708, 19.878], [3.93, 5.932, 23.203], [6.861, 0.592, 19.898], [6.514, 4.184, 22.1], [1.537, 0.699, 19.929], [10.325, 7.685, 23.63], [5.081, 4.183, 23.628], [2.636, 7.685, 23.578], [9.307, 2.28, 14.627], [1.411, 4.206, 19.981], [9.173, 9.432, 23.198], [2.67, 5.936, 21.622], [0.143, 2.434, 21.809], [5.389, 9.434, 21.81], [5.744, 5.763, 15.057], [9.175, 2.433, 23.199], [2.746, 2.534, 19.536], [7.291, 1.755, 15.148], [5.076, 0.683, 23.63], [0.311, 0.926, 18.1], [7.883, 0.685, 23.563], [10.323, 0.683, 23.627], [7.724, 5.829, 15.724], [2.832, 6.615, 14.019], [7.886, 4.185, 23.576], [4.291, 6.469, 18.24], [6.506, 0.684, 22.098], [7.917, 2.441, 21.615], [8.232, 9.21, 19.588], [0.146, 5.935, 21.814], [10.328, 4.182, 23.629], [9.379, 2.417, 18.035], [1.26, 0.684, 22.105], [9.175, 5.931, 23.201], [6.387, 2.446, 18.21], [6.76, 4.246, 20.034], [6.509, 7.684, 22.097], [4.624, 9.106, 18.511], [2.734, 5.842, 19.305], [1.553, 9.63, 17.817], [1.358, 8.542, 14.967], [2.668, 2.43, 21.623], [7.933, 5.952, 19.504], [5.39, 2.434, 21.809], [7.853, 2.587, 19.467], [9.464, 0.15, 19.293], [2.34, 8.247, 13.522], [7.152, 3.746, 15.75], [0.144, 1.102, 14.491], [0.635, 9.246, 16.34], [9.48, 5.21, 16.741], [5.65, 1.122, 16.218], [5.644, 7.592, 18.367], [7.367, 6.168, 12.272], [5.62, 4.278, 12.324], [0.689, 4.218, 14.152], [1.539, 5.58, 17.714], [1.32, 5.491, 11.482], [1.751, 1.679, 14.471], [9.712, 3.518, 13.455], [3.483, 4.192, 15.028], [2.249, 3.263, 14.148], [9.205, 4.396, 19.556], [0.153, 0.408, 16.134], [0.959, 6.118, 15.381], [5.061, 4.226, 16.926]]}, "structure_after_r2SCAN": {"cell_angstrom": [10.5, 10.5, 29.0], "elements": "O O O O O O O O Si O Si O O O Si O Si O O Si O Si O O Si Si Si O O O Si O O O Si O Si O O O Si O O O O O O O O Si Si Si Si O Si O O O O Si O O Si O Si O Si O O O Si Si Hf O O Hf Hf O O O O Hf O O O O O Hf O Hf O O O O Hf O O Hf O Hf O Hf O O O O O O Hf O O O O Hf Hf Hf O Hf O O Hf O O O Hf O Hf O O O Hf Hf O O Hf O Hf O O O Hf O Hf O Al O Al Al O O Al O O O O O O Al O Al O O La La", "tags": "00101010110110110010100000011110010101010110100010100010111100111010101121212222121221211112112121121212221122221211212211212212212211211112121111111111111111111111", "positions_angstrom": [[5.346, 7.885, 5.689], [6.791, 5.822, 6.09], [10.225, 0.511, 12.608], [0.037, 2.566, 6.905], [4.882, 7.075, 12.185], [3.437, 4.273, 8.324], [8.227, 3.832, 12.484], [1.665, 0.792, 5.937], [4.502, 8.545, 11.739], [6.909, 1.313, 10.604], [1.586, 2.216, 6.699], [7.299, 4.757, 10.137], [1.272, 8.158, 11.958], [2.336, 8.826, 7.435], [8.136, 0.707, 9.67], [1.6, 3.486, 9.841], [7.77, 0.373, 6.538], [4.191, 5.452, 6.065], [4.487, 1.122, 12.152], [1.474, 7.513, 7.912], [6.822, 1.239, 13.241], [8.383, 5.905, 6.359], [7.542, 0.557, 8.133], [5.347, 9.317, 7.885], [9.937, 8.491, 6.149], [5.214, 8.133, 9.0], [2.143, 9.734, 6.074], [9.277, 6.406, 13.959], [5.951, 9.629, 11.665], [1.392, 7.206, 9.503], [0.213, 1.327, 11.336], [5.153, 6.782, 8.085], [8.458, 3.424, 8.224], [1.84, 1.158, 11.156], [2.932, 2.97, 9.139], [4.113, 8.529, 10.128], [5.375, 6.476, 6.488], [8.324, 9.696, 10.193], [8.534, 5.994, 7.984], [3.557, 9.266, 12.78], [9.028, 3.075, 6.726], [7.316, 7.869, 15.126], [9.917, 4.767, 9.86], [8.937, 9.77, 6.238], [8.068, 8.477, 12.419], [9.098, 7.178, 5.612], [3.725, 9.862, 5.633], [1.899, 6.135, 7.132], [9.658, 1.287, 10.045], [8.52, 4.809, 9.094], [7.318, 8.801, 11.031], [2.922, 4.879, 6.893], [5.168, 9.394, 6.257], [10.449, 7.977, 7.603], [7.895, 8.999, 16.064], [0.84, 8.941, 5.37], [6.573, 7.892, 9.92], [0.074, 2.995, 11.774], [9.359, 8.556, 16.648], [0.598, 4.23, 10.775], [6.382, 10.398, 5.824], [2.355, 1.893, 8.085], [0.775, 7.021, 10.999], [3.96, 2.383, 10.166], [6.045, 0.855, 11.926], [8.192, 1.866, 6.03], [3.239, 1.962, 11.579], [2.261, 3.598, 6.101], [9.649, 6.936, 11.228], [8.988, 4.465, 5.874], [8.696, 6.983, 12.55], [7.062, 4.662, 11.756], [3.847, 2.344, 22.763], [6.881, 9.025, 17.446], [2.558, 4.097, 23.133], [4.415, 5.483, 13.399], [1.181, 4.096, 21.663], [0.059, 9.346, 21.366], [7.839, 5.839, 21.172], [7.833, 9.341, 21.172], [1.416, 2.508, 17.536], [3.843, 9.344, 22.764], [9.116, 7.454, 19.224], [5.312, 5.845, 21.365], [4.997, 7.594, 23.184], [6.823, 6.222, 17.329], [2.585, 9.344, 21.18], [0.004, 4.128, 17.816], [2.921, 3.282, 12.44], [5.543, 0.417, 17.613], [7.863, 10.55, 15.716], [7.803, 7.593, 23.124], [3.829, 3.968, 18.726], [3.849, 0.923, 18.542], [1.18, 7.597, 21.665], [6.513, 7.562, 19.542], [2.552, 0.594, 23.134], [2.704, 9.436, 18.99], [1.967, 7.626, 19.475], [3.849, 5.844, 22.761], [6.68, 0.523, 19.475], [6.432, 4.096, 21.658], [1.443, 0.637, 19.523], [10.244, 7.597, 23.188], [4.999, 4.095, 23.185], [2.555, 7.597, 23.136], [9.24, 2.186, 14.45], [1.351, 4.12, 19.568], [9.092, 9.344, 22.756], [2.589, 5.848, 21.179], [0.061, 2.347, 21.367], [5.308, 9.346, 21.368], [5.621, 5.799, 14.881], [9.094, 2.345, 22.756], [2.688, 2.454, 19.113], [7.186, 1.821, 15.075], [4.995, 0.596, 23.187], [0.211, 0.883, 17.763], [7.802, 0.597, 23.121], [10.242, 0.595, 23.185], [7.677, 5.863, 15.409], [2.787, 6.666, 13.792], [7.805, 4.098, 23.134], [4.259, 6.4, 17.902], [6.425, 0.596, 21.655], [7.836, 2.353, 21.172], [8.155, 9.138, 19.161], [0.064, 5.847, 21.372], [10.246, 4.094, 23.187], [9.36, 2.416, 17.577], [1.178, 0.596, 21.663], [9.093, 5.843, 22.758], [6.59, 2.25, 17.568], [6.712, 4.114, 19.527], [6.428, 7.596, 21.655], [4.474, 9.02, 18.098], [2.702, 5.774, 18.952], [1.387, 9.533, 17.514], [1.202, 8.471, 14.764], [2.587, 2.342, 21.181], [7.93, 5.838, 19.062], [5.309, 2.346, 21.367], [7.87, 2.414, 19.027], [9.227, 0.289, 18.963], [2.252, 8.294, 13.359], [7.145, 3.844, 15.402], [0.094, 1.044, 14.263], [0.423, 9.146, 16.103], [9.339, 5.304, 16.616], [5.344, 1.16, 15.805], [5.585, 7.568, 17.983], [7.342, 6.153, 12.329], [5.579, 4.278, 12.211], [0.614, 4.107, 14.074], [1.509, 5.509, 17.383], [1.227, 5.508, 11.515], [1.711, 1.599, 14.28], [9.644, 3.454, 13.336], [3.355, 4.238, 14.897], [2.196, 3.2, 14.045], [9.191, 4.277, 19.268], [0.002, 0.299, 15.841], [1.013, 6.058, 15.137], [5.05, 4.237, 16.678]]}, "run_times": ["melt and quench of 2 cells with the learned potential PET-MAD, 64 runs (164 atoms): 3,128 to 5,920 s each on 4 vCPUs (AMD EPYC).", "r²SCAN relaxation, 128 runs (164 atoms): 128 to 1,549 s each on 16 vCPUs (AMD EPYC, Intel Xeon).", "HSE06 single point, 4 runs (164 atoms): 584 to 747 s each on 16 vCPUs (Intel Xeon)."]}